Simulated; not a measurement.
{"formula": "RhPd2PtSn2", "space_group": "Pmc2_1", "property": "relaxed structure and formation energy", "method": {"name": "r²SCAN", "program": "our DFT code", "known_error": "On alloys and other crystals with few anions or none in our tests, it missed measured formation enthalpies by 0.05 eV per atom and volumes by 1.5% on average. Its competing phases and elements may have used any of our builds. Put on one zero, their energies agreed within 0.13 meV per atom in nine of ten, but about one magnetic run in fifty ended in another state."}, "notes": ["A learned potential took the relaxation's first steps, and DFT finished it. No distortion of lower symmetry was looked for, except any that an order of spins or orbitals brings, so the crystal may be unstable against one.", "The values with spin–orbit coupling rest on a further run, with no atom moved. All the others leave it out. In our tests on six compounds, our DFT code and VASP differed by 0.01 eV per atom on average in the coupling's effect on the formation energy.", "The hull is built from a list of measured and predicted phases of these elements, in the same method. Most of those were relaxed by a learned potential and then loosely by DFT, which in a few left the potential's cell as it was.", "In our tests the cohesive energies of 22 transition metals missed by 0.4 eV per atom on average, and a compound carries its elements' errors in proportion.", "The states at the Fermi level are averaged over about 0.1 eV.", "A label such as Pd1 counts that element's sites, in the structure's order.", "The formation energy is relative to fcc Rh, fcc Pd (ferromagnetic in r²SCAN, unlike the real metal; the moments lower that metal by about 10 meV per Pd atom), fcc Pt and grey Sn.", "Our list of phases has no other structure of this formula, so none was compared.", "r²SCAN puts grey tin, the reference for Sn, about 0.1 eV per atom too far below white tin, the metal (against the real difference in Mehl et al., arXiv:2010.07168). So a metal's formation energy can be about 0.1 eV too high for each Sn atom, as our fit to measured intermetallics also finds, with a wide scatter. That changes its energy above the hull only where elemental Sn is a competing phase."], "values": {"formation_energy_eV_per_atom": -0.476, "energy_above_hull_meV_per_atom": 17, "cohesive_energy_eV_per_atom": 4.78, "band_gap_eV": 0.0, "states_at_fermi_level_per_eV_per_atom": 0.23, "unenhanced_sommerfeld_coefficient_mJ_per_K2_per_mol_of_atoms": 0.54, "density_g_per_cm3": 12.45, "volume_Å3_per_atom": 16.64, "magnetic_order": "none", "formation_energy_with_spin_orbit_eV_per_atom": -0.459, "band_gap_with_spin_orbit_eV": 0.0, "states_at_fermi_level_with_spin_orbit_per_eV_per_atom": 0.23, "dimensions_of_bonding": 3, "is_polar": true, "nearest_neighbours_Å": {"Pt–Sn": 2.65, "Rh–Sn": 2.67, "Pd–Sn": 2.7}, "neighbours": {"Rh": "5 Sn (2 at 2.67, 1 at 2.69 and 2 at 2.94 Å), 4 Pt (2 at 2.93 and 2 at 3.06 Å), 2 Rh at 2.98 Å and 2 Pd at 3.02 and 3.20 Å", "Pd1": "5 Sn (3 at 2.70, 1 at 2.71 and 1 at 3.11 Å), 4 Pd (2 at 2.90 and 2 at 3.07 Å), 2 Pt at 2.99 Å and 2 Rh at 3.02 and 3.20 Å", "Pd2": "5 Sn (2 at 2.72, 1 at 2.77 and 2 at 2.94 Å), 6 Pd (2 at 2.90, 2 at 2.96 and 2 at 3.07 Å) and 2 Pt at 2.97 and 3.28 Å", "Pt": "5 Sn (4 at 2.65 to 2.68 and 1 at 3.16 Å), 4 Rh (2 at 2.93 and 2 at 3.06 Å) and 4 Pd (1 at 2.97, 2 at 2.99 and 1 at 3.28 Å)", "Sn1": "2 Pt at 2.68 Å, 1 Rh at 2.69 Å and 7 Pd at 2.70 to 3.11 Å", "Sn2": "3 Pt (1 at 2.65, 1 at 2.66 and 1 at 3.16 Å), 4 Rh (2 at 2.67 and 2 at 2.94 Å) and 3 Pd (2 at 2.70 and 1 at 2.77 Å)"}, "shortest_distances_of_other_pairs_Å": {"Sn–Sn": 3.58}, "lowest_mixture_of_other_formulas": [{"formula": "Pd2PtSn", "space_group": "P4/mmm", "share_of_atoms": 0.444, "formation_energy_eV_per_atom": -0.481, "structure_is_from": "Alexandria"}, {"formula": "RhPdSn", "space_group": "Pnma", "share_of_atoms": 0.333, "formation_energy_eV_per_atom": -0.463, "structure_is_from": "OQMD"}, {"formula": "RhPtSn2", "space_group": "P-3m1", "share_of_atoms": 0.222, "formation_energy_eV_per_atom": -0.565, "structure_is_by_analogy": true}], "energy_above_that_mixture_meV_per_atom": 17}, "structure": {"cell": {"a": 4.203, "b": 8.221, "c": 5.779}, "sites": [["Rh", "2a", 0, 0.0437, 0], ["Pd", "2a", 0, 0.3164, 0.3943], ["Pd", "2b", 0.5, 0.4608, 0.1172], ["Pt", "2b", 0.5, 0.1833, 0.7086], ["Sn", "2a", 0, 0.3553, 0.8588], ["Sn", "2b", 0.5, 0.137, 0.2523]], "relaxed_in": "r²SCAN", "before_relaxation": {"source": "a calculated one from the Alexandria database", "space_group": "Pmc2_1", "cell": {"a": 4.244, "b": 8.282, "c": 5.819}, "sites": [["Rh", "2a", 0, 0.0418, 0], ["Pd", "2a", 0, 0.3165, 0.3962], ["Pd", "2b", 0.5, 0.4625, 0.1199], ["Pt", "2b", 0.5, 0.183, 0.71], ["Sn", "2a", 0, 0.355, 0.8621], ["Sn", "2b", 0.5, 0.138, 0.2516]]}}, "notes_on_the_results": {"notes": ["No lower state came from starting with parallel or opposed spins."]}, "run_times": {"relaxation_and_ground_state": ["The learned potential PET-MAD, first guess at the structure, which DFT may not use (12 atoms): 16 s on 4 vCPUs (AMD EPYC).", "Our DFT code, r²SCAN single point, 9 runs (12 atoms): from 17 s (168 k-points, light settings) to 43 s (420 k-points) on 4 vCPUs (AMD EPYC), summing to 4.6 min.", "Our DFT code, r²SCAN single point, 5 runs (spin-polarised, light settings): from 16 s (12 atoms, 168 k-points) to 40 s (24 atoms, 90 k-points) on 16 vCPUs (AMD EPYC), summing to 2.5 min.", "Our DFT code, r²SCAN relaxation (12 atoms, 210 k-points, 6 steps): 24 s on 16 vCPUs (AMD EPYC).", "Our DFT code, r²SCAN single point with band energies (12 atoms, 240 k-points, bands at 212 k-points): 32 s on 16 vCPUs (AMD EPYC).", "Our DFT code, r²SCAN single point with density of states (12 atoms, 108 k-points, 864-point k-mesh for the density of states): 16 s on 16 vCPUs (AMD EPYC).", "Our DFT code, r²SCAN+SOC single point with density of states (12 atoms, 108 k-points, 864-point k-mesh for the density of states): 63 s on 16 vCPUs (AMD EPYC).", "Together these used 96 vCPU-minutes."]}}